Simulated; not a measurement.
{"material": "amorphous Ho₀.₉Si₀.₁O₁.₅₅ on GaN", "family": "amorphous insulators on GaN and silicon carbide", "design": {"channel": "GaN", "host": "Ho", "guest": "Si", "share": 0.1, "nitrogen": 0}, "what": "one periodic stack of amorphous Ho₀.₉Si₀.₁O₁.₅₅ and GaN(0001), with two interfaces", "formula": "Ga120Ho36H18N120O71Si4", "method": "Quenched from the melt with the learned potential PET-MAD, and partly relaxed in r²SCAN (our DFT code) with the channel's inner planes held. The barriers use this stack's line-up, HSE06 edges for the channel, and dielectric-dependent PBE0 edges for the vibrating glass. The channel is two mirrored halves, whose backs are capped with hydrogen and face each other across a gap.", "check_against_measurements": {"summary": "Barriers for holes were compared with 18 photoemission values from three groups, mostly of simple oxides on GaN. A change of insulator within one group's values was 0.63 eV off, against 1.03 eV for predicting no change, but among the metal oxides alone it was hardly better than predicting no change. Barriers for electrons failed the same check (1.6 eV off, no better than no change), and oxynitrides, the interface's own dipole and the other properties are unchecked.", "properties": {"barrier for holes": {"bar": "missed, with an error in a change of 0.63 eV, where 0.5 was allowed and predicting no change gives 1.03", "least_change_taken_as_resolved": "0.65 eV"}}, "failed": {"barrier for electrons": "an error in a change of 1.63 eV, against a bar of 0.50 and 1.60 for predicting no change"}}, "known_limit": "Against 12 measured cases on GaN and SiC, ten of this method's conduction edges were within about 0.8 eV, as often high as low. MgO's was about 3 eV too low, and that of an oxide of Al and Ti 1.5 eV too high. So a change in the barrier for electrons between insulators was no better than predicting none. Where our DFT code holds a lanthanide's 4f shell in the core, it uses pslibrary's PAW files with an added f projector. That projector was set by agreement with VASP, so a repeat in VASP isn't wholly independent.", "caveats": ["The learned potential treated Ho as Y. DFT has Ho with its 4f shell in the core, so the edges leave out any 4f levels.", "By our own rule, a cell is partly crystallised if its cations' strongest Bragg peak is over half a perfect crystal's. Glassy ones have 0.15 to 0.4 of it, and some lie between.", "The hybrid's gaps of these glasses can miss those of real films by about 2 eV either way. Silica's is 9.9 eV against a measured 8.9 (Afanas'ev and Stesmans, 2000), and MgO's barriers on GaN are 2.3 eV for holes and 0.1 for electrons, against a measured 1.2 and 2.8 (Supardan and colleagues, 2019)."], "quench_ps": 13.8, "partly_crystallised": false, "strongest_bragg_peak_of_the_cations": 0.241, "barriers_ev": {"electrons": 1.304, "holes": 1.376}, "r2scan_gap_at_one_k_point_ev": 2.076, "largest_force_left_ev_angstrom": 0.247, "structure_from_learned_potential": {"lattice_angstrom": [[9.567, 5.524, 0.0], [-9.567, 5.524, 0.0], [0.0, 0.0, 46.083]], "sites_fractional": [["Ga", 0.9964, 0.4976, 0.6091], ["Ga", 0.1623, 0.8316, 0.6088], ["Ga", 0.0018, 0.0002, 0.6071], ["Ga", 0.1631, 0.3317, 0.609], ["Ga", 0.3328, 0.6646, 0.6107], ["Ga", 0.3322, 0.1694, 0.6114], ["Ga", 0.4986, 0.4984, 0.6119], ["Ga", 0.6626, 0.8325, 0.6076], ["Ga", 0.4886, 0.9946, 0.6066], ["Ga", 0.6662, 0.326, 0.6097], ["Ga", 0.823, 0.6585, 0.6108], ["Ga", 0.8323, 0.1619, 0.6051], ["N", 0.1659, 0.6654, 0.596], ["N", 0.3242, 0.0011, 0.5946], ["N", 0.1677, 0.1688, 0.5947], ["N", 0.333, 0.4981, 0.5963], ["N", 0.4952, 0.8302, 0.5943], ["N", 0.5005, 0.3332, 0.5968], ["N", 0.6607, 0.6628, 0.5956], ["N", 0.8326, 0.9945, 0.5935], ["N", 0.6617, 0.1599, 0.594], ["N", 0.8292, 0.4961, 0.5953], ["N", 0.9926, 0.8259, 0.5956], ["N", 0.999, 0.3335, 0.5942], ["Ga", 0.1671, 0.6665, 0.5532], ["Ga", 0.3315, 0.0007, 0.5525], ["Ga", 0.1677, 0.1675, 0.5526], ["Ga", 0.3341, 0.5001, 0.5535], ["Ga", 0.4992, 0.8325, 0.5523], ["Ga", 0.4999, 0.3335, 0.5537], ["Ga", 0.6658, 0.6654, 0.5531], ["Ga", 0.8332, 0.9987, 0.5517], ["Ga", 0.6657, 0.1663, 0.5521], ["Ga", 0.8328, 0.4996, 0.553], ["Ga", 0.9986, 0.8315, 0.553], ["Ga", 0.0008, 0.3342, 0.5522], ["N", 0.0, 0.5, 0.5386], ["N", 0.1667, 0.8333, 0.5386], ["N", 0.0, 0.0, 0.5386], ["N", 0.1667, 0.3333, 0.5386], ["N", 0.3333, 0.6667, 0.5386], ["N", 0.3333, 0.1667, 0.5386], ["N", 0.5, 0.5, 0.5386], ["N", 0.6667, 0.8333, 0.5386], ["N", 0.5, 0.0, 0.5386], ["N", 0.6667, 0.3333, 0.5386], ["N", 0.8333, 0.6667, 0.5386], ["N", 0.8333, 0.1667, 0.5386], ["Ga", 0.0, 0.5, 0.4961], ["Ga", 0.1667, 0.8333, 0.4961], ["Ga", 0.0, 0.0, 0.4961], ["Ga", 0.1667, 0.3333, 0.4961], ["Ga", 0.3333, 0.6667, 0.4961], ["Ga", 0.3333, 0.1667, 0.4961], ["Ga", 0.5, 0.5, 0.4961], ["Ga", 0.6667, 0.8333, 0.4961], ["Ga", 0.5, 0.0, 0.4961], ["Ga", 0.6667, 0.3333, 0.4961], ["Ga", 0.8333, 0.6667, 0.4961], ["Ga", 0.8333, 0.1667, 0.4961], ["N", 0.1667, 0.6667, 0.4822], ["N", 0.3333, 1.0, 0.4822], ["N", 0.1667, 0.1667, 0.4822], ["N", 0.3333, 0.5, 0.4822], ["N", 0.5, 0.8333, 0.4822], ["N", 0.5, 0.3333, 0.4822], ["N", 0.6667, 0.6667, 0.4822], ["N", 0.8333, 1.0, 0.4822], ["N", 0.6667, 0.1667, 0.4822], ["N", 0.8333, 0.5, 0.4822], ["N", 0.0, 0.8333, 0.4822], ["N", 1.0, 0.3333, 0.4822], ["Ga", 0.1667, 0.6667, 0.4398], ["Ga", 0.3333, 1.0, 0.4398], ["Ga", 0.1667, 0.1667, 0.4398], ["Ga", 0.3333, 0.5, 0.4398], ["Ga", 0.5, 0.8333, 0.4398], ["Ga", 0.5, 0.3333, 0.4398], ["Ga", 0.6667, 0.6667, 0.4398], ["Ga", 0.8333, 1.0, 0.4398], ["Ga", 0.6667, 0.1667, 0.4398], ["Ga", 0.8333, 0.5, 0.4398], ["Ga", 0.0, 0.8333, 0.4398], ["Ga", 1.0, 0.3333, 0.4398], ["N", 0.0, 0.5, 0.4259], ["N", 0.1667, 0.8333, 0.4259], ["N", 0.0, 0.0, 0.4259], ["N", 0.1667, 0.3333, 0.4259], ["N", 0.3333, 0.6667, 0.4259], ["N", 0.3333, 0.1667, 0.4259], ["N", 0.5, 0.5, 0.4259], ["N", 0.6667, 0.8333, 0.4259], ["N", 0.5, 0.0, 0.4259], ["N", 0.6667, 0.3333, 0.4259], ["N", 0.8333, 0.6667, 0.4259], ["N", 0.8333, 0.1667, 0.4259], ["Ga", 0.0, 0.5, 0.3834], ["Ga", 0.1667, 0.8333, 0.3834], ["Ga", 0.0, 0.0, 0.3834], ["Ga", 0.1667, 0.3333, 0.3834], ["Ga", 0.3333, 0.6667, 0.3834], ["Ga", 0.3333, 0.1667, 0.3834], ["Ga", 0.5, 0.5, 0.3834], ["Ga", 0.6667, 0.8333, 0.3834], ["Ga", 0.5, 0.0, 0.3834], ["Ga", 0.6667, 0.3333, 0.3834], ["Ga", 0.8333, 0.6667, 0.3834], ["Ga", 0.8333, 0.1667, 0.3834], ["N", 0.1667, 0.6667, 0.3695], ["N", 0.3333, 1.0, 0.3695], ["N", 0.1667, 0.1667, 0.3695], ["N", 0.3333, 0.5, 0.3695], ["N", 0.5, 0.8333, 0.3695], ["N", 0.5, 0.3333, 0.3695], ["N", 0.6667, 0.6667, 0.3695], ["N", 0.8333, 1.0, 0.3695], ["N", 0.6667, 0.1667, 0.3695], ["N", 0.8333, 0.5, 0.3695], ["N", 0.0, 0.8333, 0.3695], ["N", 1.0, 0.3333, 0.3695], ["H", 0.3333, 1.0, 0.3474], ["H", 0.1667, 0.1667, 0.3474], ["H", 0.3333, 0.5, 0.3474], ["H", 0.5, 0.8333, 0.3474], ["H", 0.6667, 0.6667, 0.3474], ["H", 0.6667, 0.1667, 0.3474], ["H", 0.8333, 0.5, 0.3474], ["H", 0.0, 0.8333, 0.3474], ["H", 1.0, 0.3333, 0.3474], ["Ga", 0.0007, 0.4963, 0.9998], ["Ga", 0.1654, 0.8294, 0.0004], ["Ga", 0.0128, 0.0045, 0.9991], ["Ga", 0.1631, 0.3322, 0.0004], ["Ga", 0.3347, 0.667, 0.0071], ["Ga", 0.3349, 0.1707, 0.0], ["Ga", 0.5006, 0.5008, 0.9978], ["Ga", 0.6747, 0.834, 0.9964], ["Ga", 0.4983, 0.0012, 0.9991], ["Ga", 0.6673, 0.333, 0.0072], ["Ga", 0.8391, 0.6702, 0.9957], ["Ga", 0.8302, 0.1643, 1.0], ["N", 0.1659, 0.663, 0.0151], ["N", 0.3318, 0.0003, 0.0138], ["N", 0.1719, 0.1725, 0.015], ["N", 0.3338, 0.499, 0.0141], ["N", 0.5055, 0.8349, 0.0126], ["N", 0.5024, 0.3375, 0.0143], ["N", 0.6698, 0.6662, 0.0117], ["N", 0.838, 0.9997, 0.0125], ["N", 0.6638, 0.1643, 0.0151], ["N", 0.8352, 0.5024, 0.013], ["N", 0.0005, 0.8311, 0.0139], ["N", 0.9964, 0.3303, 0.0147], ["Ga", 0.1653, 0.6665, 0.0574], ["Ga", 0.3329, 0.0002, 0.0559], ["Ga", 0.1668, 0.1667, 0.0565], ["Ga", 0.3334, 0.498, 0.0568], ["Ga", 0.5032, 0.8354, 0.0563], ["Ga", 0.4986, 0.3338, 0.0569], ["Ga", 0.6678, 0.6669, 0.0547], ["Ga", 0.8345, 0.9995, 0.0553], ["Ga", 0.6666, 0.1651, 0.0573], ["Ga", 0.8353, 0.503, 0.0564], ["Ga", 0.9995, 0.833, 0.0558], ["Ga", 0.9995, 0.3327, 0.0564], ["N", 0.0, 0.5, 0.0702], ["N", 0.1667, 0.8333, 0.0702], ["N", 0.0, 0.0, 0.0702], ["N", 0.1667, 0.3333, 0.0702], ["N", 0.3333, 0.6667, 0.0702], ["N", 0.3333, 0.1667, 0.0702], ["N", 0.5, 0.5, 0.0702], ["N", 0.6667, 0.8333, 0.0702], ["N", 0.5, 0.0, 0.0702], ["N", 0.6667, 0.3333, 0.0702], ["N", 0.8333, 0.6667, 0.0702], ["N", 0.8333, 0.1667, 0.0702], ["Ga", 0.0, 0.5, 0.1127], ["Ga", 0.1667, 0.8333, 0.1127], ["Ga", 0.0, 0.0, 0.1127], ["Ga", 0.1667, 0.3333, 0.1127], ["Ga", 0.3333, 0.6667, 0.1127], ["Ga", 0.3333, 0.1667, 0.1127], ["Ga", 0.5, 0.5, 0.1127], ["Ga", 0.6667, 0.8333, 0.1127], ["Ga", 0.5, 0.0, 0.1127], ["Ga", 0.6667, 0.3333, 0.1127], ["Ga", 0.8333, 0.6667, 0.1127], ["Ga", 0.8333, 0.1667, 0.1127], ["N", 0.1667, 0.6667, 0.1266], ["N", 0.3333, 1.0, 0.1266], ["N", 0.1667, 0.1667, 0.1266], ["N", 0.3333, 0.5, 0.1266], ["N", 0.5, 0.8333, 0.1266], ["N", 0.5, 0.3333, 0.1266], ["N", 0.6667, 0.6667, 0.1266], ["N", 0.8333, 1.0, 0.1266], ["N", 0.6667, 0.1667, 0.1266], ["N", 0.8333, 0.5, 0.1266], ["N", 0.0, 0.8333, 0.1266], ["N", 1.0, 0.3333, 0.1266], ["Ga", 0.1667, 0.6667, 0.1691], ["Ga", 0.3333, 1.0, 0.1691], ["Ga", 0.1667, 0.1667, 0.1691], ["Ga", 0.3333, 0.5, 0.1691], ["Ga", 0.5, 0.8333, 0.1691], ["Ga", 0.5, 0.3333, 0.1691], ["Ga", 0.6667, 0.6667, 0.1691], ["Ga", 0.8333, 1.0, 0.1691], ["Ga", 0.6667, 0.1667, 0.1691], ["Ga", 0.8333, 0.5, 0.1691], ["Ga", 0.0, 0.8333, 0.1691], ["Ga", 1.0, 0.3333, 0.1691], ["N", 0.0, 0.5, 0.183], ["N", 0.1667, 0.8333, 0.183], ["N", 0.0, 0.0, 0.183], ["N", 0.1667, 0.3333, 0.183], ["N", 0.3333, 0.6667, 0.183], ["N", 0.3333, 0.1667, 0.183], ["N", 0.5, 0.5, 0.183], ["N", 0.6667, 0.8333, 0.183], ["N", 0.5, 0.0, 0.183], ["N", 0.6667, 0.3333, 0.183], ["N", 0.8333, 0.6667, 0.183], ["N", 0.8333, 0.1667, 0.183], ["Ga", 0.0, 0.5, 0.2254], ["Ga", 0.1667, 0.8333, 0.2254], ["Ga", 0.0, 0.0, 0.2254], ["Ga", 0.1667, 0.3333, 0.2254], ["Ga", 0.3333, 0.6667, 0.2254], ["Ga", 0.3333, 0.1667, 0.2254], ["Ga", 0.5, 0.5, 0.2254], ["Ga", 0.6667, 0.8333, 0.2254], ["Ga", 0.5, 0.0, 0.2254], ["Ga", 0.6667, 0.3333, 0.2254], ["Ga", 0.8333, 0.6667, 0.2254], ["Ga", 0.8333, 0.1667, 0.2254], ["N", 0.1667, 0.6667, 0.2393], ["N", 0.3333, 1.0, 0.2393], ["N", 0.1667, 0.1667, 0.2393], ["N", 0.3333, 0.5, 0.2393], ["N", 0.5, 0.8333, 0.2393], ["N", 0.5, 0.3333, 0.2393], ["N", 0.6667, 0.6667, 0.2393], ["N", 0.8333, 1.0, 0.2393], ["N", 0.6667, 0.1667, 0.2393], ["N", 0.8333, 0.5, 0.2393], ["N", 0.0, 0.8333, 0.2393], ["N", 1.0, 0.3333, 0.2393], ["H", 0.3333, 1.0, 0.2615], ["H", 0.1667, 0.1667, 0.2615], ["H", 0.3333, 0.5, 0.2615], ["H", 0.5, 0.8333, 0.2615], ["H", 0.6667, 0.6667, 0.2615], ["H", 0.6667, 0.1667, 0.2615], ["H", 0.8333, 0.5, 0.2615], ["H", 0.0, 0.8333, 0.2615], ["H", 1.0, 0.3333, 0.2615], ["O", 0.0019, 0.8063, 0.8169], ["O", 0.976, 0.3249, 0.8457], ["Si", 0.3883, 0.8047, 0.8934], ["O", 0.6655, 0.296, 0.6492], ["Ho", 0.8027, 0.3627, 0.8673], ["O", 0.9998, 0.4914, 0.9606], ["Ho", 0.8387, 0.7207, 0.7359], ["Ho", 0.461, 0.5072, 0.7464], ["Si", 0.5042, 0.8112, 0.7726], ["O", 0.4631, 0.3472, 0.7145], ["O", 0.4819, 0.8758, 0.8038], ["Ho", 0.3213, 0.8171, 0.6764], ["O", 0.9858, 0.4895, 0.6492], ["O", 0.0232, 0.0086, 0.6468], ["O", 0.2576, 0.9698, 0.8572], ["Ho", 0.7254, 0.0835, 0.8017], ["Ho", 0.2722, 0.8571, 0.8207], ["O", 0.3405, 0.0093, 0.7115], ["O", 0.4275, 0.312, 0.7773], ["Ho", 0.6495, 0.0928, 0.6678], ["O", 0.148, 0.3318, 0.9611], ["Ho", 0.9172, 0.1207, 0.8715], ["O", 0.9686, 0.8378, 0.6981], ["O", 0.1032, 0.8775, 0.9076], ["O", 0.9641, 0.4653, 0.9003], ["O", 0.5221, 0.6799, 0.7821], ["Ho", 0.9728, 0.3087, 0.9348], ["O", 0.8196, 0.5296, 0.7092], ["O", 0.1535, 0.3359, 0.6494], ["O", 0.3749, 0.7787, 0.7519], ["Ho", 0.9602, 0.6021, 0.802], ["O", 0.2823, 0.14, 0.8981], ["O", 0.3445, 0.5274, 0.7086], ["O", 0.7171, 0.1498, 0.8876], ["Ho", 0.4644, 0.6839, 0.8297], ["O", 0.6483, 0.9456, 0.7612], ["O", 0.9384, 0.1725, 0.7839], ["O", 0.5292, 0.8937, 0.6965], ["O", 0.028, 0.993, 0.8672], ["Ho", 0.634, 0.347, 0.8012], ["O", 0.1555, 0.8294, 0.65], ["O", 0.2771, 0.0459, 0.7878], ["O", 0.945, 0.9332, 0.7577], ["O", 0.1657, 0.1603, 0.7115], ["O", 0.5159, 0.7894, 0.907], ["Ho", 0.1159, 0.3811, 0.8024], ["Ho", 0.5838, 0.646, 0.9246], ["O", 0.3261, 0.1878, 0.6519], ["Ho", 0.8191, 0.7433, 0.8525], ["O", 0.1825, 0.2044, 0.8096], ["Ho", 0.639, 0.4273, 0.6789], ["Ho", 0.5171, 0.6869, 0.6795], ["O", 0.4253, 0.9615, 0.9043], ["O", 0.6581, 0.1977, 0.8307], ["O", 0.4053, 0.4789, 0.901], ["Ho", 0.3232, 0.1557, 0.7383], ["Ho", 0.847, 0.9162, 0.6729], ["O", 0.6716, 0.215, 0.7078], ["Ho", 0.8232, 0.3767, 0.7397], ["Ho", 0.1751, 0.0057, 0.6763], ["O", 0.0134, 0.4805, 0.7716], ["Ho", 0.9777, 0.652, 0.6752], ["O", 0.4747, 0.4942, 0.9588], ["Ho", 0.1855, 0.5549, 0.7361], ["Ho", 0.4517, 0.4061, 0.8627], ["O", 0.104, 0.2978, 0.8985], ["Ho", 0.3056, 0.0006, 0.9396], ["Ho", 0.3054, 0.3449, 0.6791], ["O", 0.8093, 0.954, 0.8312], ["O", 0.493, 0.0047, 0.9601], ["Si", 0.1644, 0.9961, 0.8814], ["O", 0.6617, 0.8363, 0.6477], ["O", 0.0005, 0.3492, 0.7197], ["O", 0.4571, 0.9849, 0.6458], ["O", 0.8368, 0.1473, 0.6446], ["O", 0.5982, 0.6118, 0.845], ["O", 0.7995, 0.1671, 0.9614], ["Ho", 0.4997, 0.1197, 0.8681], ["O", 0.2976, 0.4766, 0.8396], ["O", 0.4281, 0.239, 0.8296], ["Ho", 0.9731, 0.1332, 0.7362], ["O", 0.3481, 0.6699, 0.6507], ["O", 0.7989, 0.5092, 0.8338], ["O", 0.8468, 0.0754, 0.6991], ["O", 0.2352, 0.6808, 0.903], ["Ho", 0.9781, 0.3161, 0.6719], ["Ho", 0.9924, 0.9938, 0.8022], ["O", 0.4025, 0.8138, 0.8579], ["O", 0.6895, 0.8363, 0.9561], ["O", 0.3615, 0.1945, 0.9609], ["O", 0.8645, 0.6854, 0.9561], ["O", 0.7781, 0.7203, 0.8978], ["O", 0.7772, 0.5295, 0.77], ["O", 0.6454, 0.6735, 0.7167], ["O", 0.146, 0.6732, 0.7038], ["O", 0.6611, 0.2107, 0.7699], ["O", 0.5899, 0.3318, 0.8799], ["Ho", 0.9107, 0.8905, 0.9312], ["O", 0.1807, 0.8048, 0.9617], ["Ho", 0.0314, 0.6538, 0.9303], ["Ho", 0.1568, 0.4841, 0.8742], ["Ho", 0.5387, 0.0244, 0.7322], ["O", 0.0682, 0.0148, 0.9616], ["O", 0.8637, 0.0465, 0.9147], ["O", 0.2555, 0.4397, 0.7656], ["Si", 0.3217, 0.1983, 0.8022], ["Ho", 0.2895, 0.3092, 0.9323], ["Ho", 0.6516, 0.0073, 0.9292], ["O", 0.4969, 0.4956, 0.6542], ["O", 0.7952, 0.6317, 0.6508], ["O", 0.1606, 0.6373, 0.8217]]}, "structure_after_r2scan": {"lattice_angstrom": [[9.567, 5.524, 0.0], [-9.567, 5.524, 0.0], [0.0, 0.0, 46.083]], "sites_fractional": [["Ga", 0.9948, 0.4954, 0.6104], ["Ga", 0.166, 0.835, 0.6099], ["Ga", 0.9963, 0.0013, 0.6077], ["Ga", 0.1612, 0.3307, 0.6114], ["Ga", 0.3324, 0.6681, 0.6119], ["Ga", 0.3304, 0.1679, 0.6101], ["Ga", 0.4982, 0.4996, 0.6109], ["Ga", 0.6632, 0.8279, 0.6074], ["Ga", 0.4905, 0.9945, 0.606], ["Ga", 0.6639, 0.3374, 0.608], ["Ga", 0.8287, 0.6639, 0.6104], ["Ga", 0.8256, 0.1597, 0.6089], ["N", 0.1641, 0.6656, 0.597], ["N", 0.3255, 0.0008, 0.5943], ["N", 0.1644, 0.1684, 0.5952], ["N", 0.3299, 0.4992, 0.5974], ["N", 0.4964, 0.8297, 0.5945], ["N", 0.4951, 0.3337, 0.5953], ["N", 0.6631, 0.6601, 0.5946], ["N", 0.8286, 0.9972, 0.5941], ["N", 0.6617, 0.1664, 0.5952], ["N", 0.833, 0.5, 0.5949], ["N", 0.997, 0.832, 0.5961], ["N", 0.995, 0.3292, 0.5961], ["Ga", 0.1667, 0.6666, 0.5537], ["Ga", 0.3314, 0.0004, 0.5523], ["Ga", 0.167, 0.1676, 0.553], ["Ga", 0.333, 0.5, 0.554], ["Ga", 0.4992, 0.832, 0.5524], ["Ga", 0.4989, 0.3336, 0.5529], ["Ga", 0.6663, 0.6648, 0.5527], ["Ga", 0.8328, 0.9998, 0.5522], ["Ga", 0.6665, 0.1671, 0.5526], ["Ga", 0.8339, 0.5006, 0.5528], ["Ga", 0.9995, 0.8326, 0.5532], ["Ga", 0.9999, 0.333, 0.5533], ["N", 0.0, 0.5, 0.5386], ["N", 0.1667, 0.8333, 0.5386], ["N", 0.0, 0.0, 0.5386], ["N", 0.1667, 0.3333, 0.5386], ["N", 0.3333, 0.6667, 0.5386], ["N", 0.3333, 0.1667, 0.5386], ["N", 0.5, 0.5, 0.5386], ["N", 0.6667, 0.8333, 0.5386], ["N", 0.5, 0.0, 0.5386], ["N", 0.6667, 0.3333, 0.5386], ["N", 0.8333, 0.6667, 0.5386], ["N", 0.8333, 0.1667, 0.5386], ["Ga", 0.0, 0.5, 0.4961], ["Ga", 0.1667, 0.8333, 0.4961], ["Ga", 0.0, 0.0, 0.4961], ["Ga", 0.1667, 0.3333, 0.4961], ["Ga", 0.3333, 0.6667, 0.4961], ["Ga", 0.3333, 0.1667, 0.4961], ["Ga", 0.5, 0.5, 0.4961], ["Ga", 0.6667, 0.8333, 0.4961], ["Ga", 0.5, 0.0, 0.4961], ["Ga", 0.6667, 0.3333, 0.4961], ["Ga", 0.8333, 0.6667, 0.4961], ["Ga", 0.8333, 0.1667, 0.4961], ["N", 0.1667, 0.6667, 0.4822], ["N", 0.3333, 1.0, 0.4822], ["N", 0.1667, 0.1667, 0.4822], ["N", 0.3333, 0.5, 0.4822], ["N", 0.5, 0.8333, 0.4822], ["N", 0.5, 0.3333, 0.4822], ["N", 0.6667, 0.6667, 0.4822], ["N", 0.8333, 1.0, 0.4822], ["N", 0.6667, 0.1667, 0.4822], ["N", 0.8333, 0.5, 0.4822], ["N", 0.0, 0.8333, 0.4822], ["N", 1.0, 0.3333, 0.4822], ["Ga", 0.1667, 0.6667, 0.4398], ["Ga", 0.3333, 1.0, 0.4398], ["Ga", 0.1667, 0.1667, 0.4398], ["Ga", 0.3333, 0.5, 0.4398], ["Ga", 0.5, 0.8333, 0.4398], ["Ga", 0.5, 0.3333, 0.4398], ["Ga", 0.6667, 0.6667, 0.4398], ["Ga", 0.8333, 1.0, 0.4398], ["Ga", 0.6667, 0.1667, 0.4398], ["Ga", 0.8333, 0.5, 0.4398], ["Ga", 0.0, 0.8333, 0.4398], ["Ga", 1.0, 0.3333, 0.4398], ["N", 0.0, 0.5, 0.4259], ["N", 0.1667, 0.8333, 0.4259], ["N", 0.0, 0.0, 0.4259], ["N", 0.1667, 0.3333, 0.4259], ["N", 0.3333, 0.6667, 0.4259], ["N", 0.3333, 0.1667, 0.4259], ["N", 0.5, 0.5, 0.4259], ["N", 0.6667, 0.8333, 0.4259], ["N", 0.5, 0.0, 0.4259], ["N", 0.6667, 0.3333, 0.4259], ["N", 0.8333, 0.6667, 0.4259], ["N", 0.8333, 0.1667, 0.4259], ["Ga", 0.0, 0.5, 0.3834], ["Ga", 0.1667, 0.8333, 0.3834], ["Ga", 0.0, 0.0, 0.3834], ["Ga", 0.1667, 0.3333, 0.3834], ["Ga", 0.3333, 0.6667, 0.3834], ["Ga", 0.3333, 0.1667, 0.3834], ["Ga", 0.5, 0.5, 0.3834], ["Ga", 0.6667, 0.8333, 0.3834], ["Ga", 0.5, 0.0, 0.3834], ["Ga", 0.6667, 0.3333, 0.3834], ["Ga", 0.8333, 0.6667, 0.3834], ["Ga", 0.8333, 0.1667, 0.3834], ["N", 0.1667, 0.6667, 0.3695], ["N", 0.3333, 1.0, 0.3695], ["N", 0.1667, 0.1667, 0.3695], ["N", 0.3333, 0.5, 0.3695], ["N", 0.5, 0.8333, 0.3695], ["N", 0.5, 0.3333, 0.3695], ["N", 0.6667, 0.6667, 0.3695], ["N", 0.8333, 1.0, 0.3695], ["N", 0.6667, 0.1667, 0.3695], ["N", 0.8333, 0.5, 0.3695], ["N", 0.0, 0.8333, 0.3695], ["N", 1.0, 0.3333, 0.3695], ["H", 0.3333, 1.0, 0.3474], ["H", 0.1667, 0.1667, 0.3474], ["H", 0.3333, 0.5, 0.3474], ["H", 0.5, 0.8333, 0.3474], ["H", 0.6667, 0.6667, 0.3474], ["H", 0.6667, 0.1667, 0.3474], ["H", 0.8333, 0.5, 0.3474], ["H", 0.0, 0.8333, 0.3474], ["H", 1.0, 0.3333, 0.3474], ["Ga", 0.0034, 0.498, 0.9994], ["Ga", 0.1681, 0.8312, 0.9996], ["Ga", 0.0158, 0.0057, 0.9988], ["Ga", 0.1662, 0.3334, 0.0001], ["Ga", 0.3364, 0.6685, 0.0065], ["Ga", 0.337, 0.1719, 0.9994], ["Ga", 0.5027, 0.5026, 0.997], ["Ga", 0.6774, 0.8353, 0.996], ["Ga", 0.5009, 0.0024, 0.9986], ["Ga", 0.6688, 0.3339, 0.0066], ["Ga", 0.8428, 0.6717, 0.9953], ["Ga", 0.8324, 0.166, 0.9998], ["N", 0.1679, 0.6649, 0.0148], ["N", 0.3344, 0.0016, 0.0134], ["N", 0.1744, 0.1736, 0.0149], ["N", 0.3364, 0.5009, 0.0137], ["N", 0.5079, 0.8359, 0.0123], ["N", 0.5041, 0.3391, 0.014], ["N", 0.6725, 0.6673, 0.0113], ["N", 0.8405, 0.0012, 0.0122], ["N", 0.666, 0.1657, 0.0149], ["N", 0.8374, 0.5031, 0.0127], ["N", 0.0034, 0.8323, 0.0137], ["N", 0.9994, 0.3319, 0.0143], ["Ga", 0.1655, 0.6668, 0.0571], ["Ga", 0.333, 0.0003, 0.0556], ["Ga", 0.1671, 0.167, 0.0563], ["Ga", 0.3336, 0.4982, 0.0565], ["Ga", 0.5035, 0.8356, 0.0561], ["Ga", 0.4987, 0.3341, 0.0566], ["Ga", 0.6682, 0.667, 0.0544], ["Ga", 0.8348, 0.9997, 0.0551], ["Ga", 0.6667, 0.1653, 0.0571], ["Ga", 0.8355, 0.5031, 0.0561], ["Ga", 0.9999, 0.8331, 0.0556], ["Ga", 0.9999, 0.3329, 0.0561], ["N", 0.0, 0.5, 0.0702], ["N", 0.1667, 0.8333, 0.0702], ["N", 0.0, 0.0, 0.0702], ["N", 0.1667, 0.3333, 0.0702], ["N", 0.3333, 0.6667, 0.0702], ["N", 0.3333, 0.1667, 0.0702], ["N", 0.5, 0.5, 0.0702], ["N", 0.6667, 0.8333, 0.0702], ["N", 0.5, 0.0, 0.0702], ["N", 0.6667, 0.3333, 0.0702], ["N", 0.8333, 0.6667, 0.0702], ["N", 0.8333, 0.1667, 0.0702], ["Ga", 0.0, 0.5, 0.1127], ["Ga", 0.1667, 0.8333, 0.1127], ["Ga", 0.0, 0.0, 0.1127], ["Ga", 0.1667, 0.3333, 0.1127], ["Ga", 0.3333, 0.6667, 0.1127], ["Ga", 0.3333, 0.1667, 0.1127], ["Ga", 0.5, 0.5, 0.1127], ["Ga", 0.6667, 0.8333, 0.1127], ["Ga", 0.5, 0.0, 0.1127], ["Ga", 0.6667, 0.3333, 0.1127], ["Ga", 0.8333, 0.6667, 0.1127], ["Ga", 0.8333, 0.1667, 0.1127], ["N", 0.1667, 0.6667, 0.1266], ["N", 0.3333, 1.0, 0.1266], ["N", 0.1667, 0.1667, 0.1266], ["N", 0.3333, 0.5, 0.1266], ["N", 0.5, 0.8333, 0.1266], ["N", 0.5, 0.3333, 0.1266], ["N", 0.6667, 0.6667, 0.1266], ["N", 0.8333, 1.0, 0.1266], ["N", 0.6667, 0.1667, 0.1266], ["N", 0.8333, 0.5, 0.1266], ["N", 0.0, 0.8333, 0.1266], ["N", 1.0, 0.3333, 0.1266], ["Ga", 0.1667, 0.6667, 0.1691], ["Ga", 0.3333, 1.0, 0.1691], ["Ga", 0.1667, 0.1667, 0.1691], ["Ga", 0.3333, 0.5, 0.1691], ["Ga", 0.5, 0.8333, 0.1691], ["Ga", 0.5, 0.3333, 0.1691], ["Ga", 0.6667, 0.6667, 0.1691], ["Ga", 0.8333, 1.0, 0.1691], ["Ga", 0.6667, 0.1667, 0.1691], ["Ga", 0.8333, 0.5, 0.1691], ["Ga", 0.0, 0.8333, 0.1691], ["Ga", 1.0, 0.3333, 0.1691], ["N", 0.0, 0.5, 0.183], ["N", 0.1667, 0.8333, 0.183], ["N", 0.0, 0.0, 0.183], ["N", 0.1667, 0.3333, 0.183], ["N", 0.3333, 0.6667, 0.183], ["N", 0.3333, 0.1667, 0.183], ["N", 0.5, 0.5, 0.183], ["N", 0.6667, 0.8333, 0.183], ["N", 0.5, 0.0, 0.183], ["N", 0.6667, 0.3333, 0.183], ["N", 0.8333, 0.6667, 0.183], ["N", 0.8333, 0.1667, 0.183], ["Ga", 0.0, 0.5, 0.2254], ["Ga", 0.1667, 0.8333, 0.2254], ["Ga", 0.0, 0.0, 0.2254], ["Ga", 0.1667, 0.3333, 0.2254], ["Ga", 0.3333, 0.6667, 0.2254], ["Ga", 0.3333, 0.1667, 0.2254], ["Ga", 0.5, 0.5, 0.2254], ["Ga", 0.6667, 0.8333, 0.2254], ["Ga", 0.5, 0.0, 0.2254], ["Ga", 0.6667, 0.3333, 0.2254], ["Ga", 0.8333, 0.6667, 0.2254], ["Ga", 0.8333, 0.1667, 0.2254], ["N", 0.1667, 0.6667, 0.2393], ["N", 0.3333, 1.0, 0.2393], ["N", 0.1667, 0.1667, 0.2393], ["N", 0.3333, 0.5, 0.2393], ["N", 0.5, 0.8333, 0.2393], ["N", 0.5, 0.3333, 0.2393], ["N", 0.6667, 0.6667, 0.2393], ["N", 0.8333, 1.0, 0.2393], ["N", 0.6667, 0.1667, 0.2393], ["N", 0.8333, 0.5, 0.2393], ["N", 0.0, 0.8333, 0.2393], ["N", 1.0, 0.3333, 0.2393], ["H", 0.3333, 1.0, 0.2615], ["H", 0.1667, 0.1667, 0.2615], ["H", 0.3333, 0.5, 0.2615], ["H", 0.5, 0.8333, 0.2615], ["H", 0.6667, 0.6667, 0.2615], ["H", 0.6667, 0.1667, 0.2615], ["H", 0.8333, 0.5, 0.2615], ["H", 0.0, 0.8333, 0.2615], ["H", 1.0, 0.3333, 0.2615], ["O", 0.981, 0.8065, 0.8187], ["O", 0.9997, 0.3331, 0.8471], ["Si", 0.4033, 0.8177, 0.8916], ["O", 0.6519, 0.3407, 0.648], ["Ho", 0.8244, 0.3683, 0.8669], ["O", 0.0093, 0.496, 0.9601], ["Ho", 0.8526, 0.7376, 0.7356], ["Ho", 0.4669, 0.4991, 0.745], ["Si", 0.5244, 0.8125, 0.7698], ["O", 0.4911, 0.3569, 0.712], ["O", 0.499, 0.8796, 0.8001], ["Ho", 0.3552, 0.8499, 0.6806], ["O", 0.984, 0.4813, 0.6509], ["O", 0.9935, 0.013, 0.6478], ["O", 0.2725, 0.9838, 0.8564], ["Ho", 0.742, 0.083, 0.8014], ["Ho", 0.312, 0.8829, 0.8198], ["O", 0.4592, 0.056, 0.707], ["O", 0.4528, 0.3127, 0.7734], ["Ho", 0.6201, 0.1552, 0.6666], ["O", 0.156, 0.333, 0.9606], ["Ho", 0.9315, 0.1311, 0.8729], ["O", 0.9577, 0.8489, 0.697], ["O", 0.1116, 0.8798, 0.9069], ["O", 0.9835, 0.4692, 0.9004], ["O", 0.5217, 0.67, 0.7806], ["Ho", 0.9813, 0.3121, 0.9353], ["O", 0.8513, 0.5596, 0.7102], ["O", 0.1478, 0.3259, 0.6521], ["O", 0.4126, 0.7816, 0.745], ["Ho", 0.9807, 0.6219, 0.8014], ["O", 0.2941, 0.1431, 0.8993], ["O", 0.3531, 0.5191, 0.708], ["O", 0.7325, 0.1601, 0.888], ["Ho", 0.4682, 0.6894, 0.8276], ["O", 0.6824, 0.9374, 0.7625], ["O", 0.9603, 0.1811, 0.7856], ["O", 0.5845, 0.9008, 0.6917], ["O", 0.0422, 0.0058, 0.8679], ["Ho", 0.6599, 0.3455, 0.7993], ["O", 0.1696, 0.8427, 0.6518], ["O", 0.3125, 0.0514, 0.7874], ["O", 0.9786, 0.9513, 0.7584], ["O", 0.208, 0.1568, 0.712], ["O", 0.5277, 0.7996, 0.9061], ["Ho", 0.1313, 0.3893, 0.8022], ["Ho", 0.586, 0.6524, 0.9236], ["O", 0.3159, 0.1765, 0.6503], ["Ho", 0.8276, 0.7822, 0.8529], ["O", 0.2062, 0.2092, 0.8056], ["Ho", 0.6704, 0.4929, 0.68], ["Ho", 0.5089, 0.6813, 0.6777], ["O", 0.4391, 0.973, 0.9034], ["O", 0.6616, 0.1864, 0.8298], ["O", 0.409, 0.483, 0.8989], ["Ho", 0.3858, 0.1612, 0.7341], ["Ho", 0.8189, 0.9307, 0.6769], ["O", 0.7563, 0.2583, 0.7034], ["Ho", 0.8615, 0.4059, 0.7399], ["Ho", 0.1433, 0.0033, 0.6736], ["O", 0.0432, 0.4983, 0.7716], ["Ho", 0.0044, 0.6579, 0.6753], ["O", 0.4784, 0.4979, 0.9578], ["Ho", 0.2103, 0.5669, 0.7357], ["Ho", 0.4785, 0.4254, 0.8607], ["O", 0.1143, 0.296, 0.9003], ["Ho", 0.3153, 0.0039, 0.939], ["Ho", 0.3166, 0.3394, 0.6783], ["O", 0.8242, 0.9695, 0.8325], ["O", 0.5001, 0.0068, 0.9595], ["Si", 0.1776, 0.0028, 0.8814], ["O", 0.6685, 0.8016, 0.646], ["O", 0.0354, 0.369, 0.7201], ["O", 0.4594, 0.986, 0.6447], ["O", 0.8012, 0.1387, 0.6494], ["O", 0.6118, 0.6301, 0.8434], ["O", 0.8049, 0.1722, 0.9611], ["Ho", 0.5176, 0.1343, 0.8679], ["O", 0.3081, 0.4836, 0.8385], ["O", 0.4535, 0.2607, 0.8273], ["Ho", 0.0411, 0.1726, 0.7406], ["O", 0.3484, 0.686, 0.652], ["O", 0.8231, 0.4856, 0.8291], ["O", 0.8724, 0.0892, 0.7102], ["O", 0.2499, 0.6912, 0.9001], ["Ho", 0.965, 0.3054, 0.6759], ["Ho", 0.0106, 0.0062, 0.8026], ["O", 0.4279, 0.8341, 0.8562], ["O", 0.6955, 0.8386, 0.9556], ["O", 0.3671, 0.196, 0.9604], ["O", 0.8756, 0.6884, 0.9557], ["O", 0.7793, 0.732, 0.8981], ["O", 0.8017, 0.5396, 0.7693], ["O", 0.6545, 0.6628, 0.7132], ["O", 0.1724, 0.6995, 0.7058], ["O", 0.7045, 0.2212, 0.7672], ["O", 0.6133, 0.3487, 0.8777], ["Ho", 0.9162, 0.8914, 0.9314], ["O", 0.19, 0.8081, 0.961], ["Ho", 0.0419, 0.6578, 0.9299], ["Ho", 0.1784, 0.4822, 0.8766], ["Ho", 0.6587, 0.052, 0.726], ["O", 0.0739, 0.0143, 0.9617], ["O", 0.8727, 0.051, 0.9155], ["O", 0.2518, 0.4144, 0.7623], ["Si", 0.3473, 0.2054, 0.7995], ["Ho", 0.2989, 0.313, 0.9316], ["Ho", 0.6618, 0.0136, 0.9289], ["O", 0.4968, 0.4982, 0.6529], ["O", 0.8265, 0.6451, 0.6501], ["O", 0.1915, 0.6686, 0.8171]]}, "definitions": "The barrier for holes is the channel's valence edge less the insulator's, and that for electrons is the insulator's conduction edge less the channel's. By our own rule, the glass's valence edge passes over one filled level for every 20 anions, which in oxides usually puts it 0.2 to 0.7 eV under the highest, and with nitrogen can put it further. Its conduction edge passes over up to as many empty levels that are spread over fewer than ten atoms.", "run_times": ["r²SCAN and HSE06 on the channel's crystal in our DFT code (4 atoms): 11 s on 16 vCPUs (Intel Xeon).", "melt, quench and vibrations of the glass with PET-MAD, 6 runs (102 atoms): 1,659 to 2,259 s each on 4 vCPUs (AMD EPYC).", "r²SCAN relaxation of the glass in our DFT code, 6 runs (102 atoms): 188 to 782 s each on 16 vCPUs (AMD EPYC, Intel Xeon).", "levels of the glass in our DFT code, once with HSE06 and twice with dielectric-dependent PBE0, 6 runs (102 atoms): 270 to 829 s each on 16 vCPUs (AMD EPYC, Intel Xeon).", "melt and quench of the insulator on the channel with PET-MAD, 10 runs (279 atoms): 706 to 2,506 s each on 16 vCPUs (AMD EPYC, Intel Xeon).", "r²SCAN relaxation of the stack in our DFT code, 10 runs (369 atoms): 533 to 1,353 s each on 16 vCPUs (AMD EPYC, Intel Xeon)."]}